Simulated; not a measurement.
{"formula": "Ni2CoSi", "space_group": "P2_1/m", "property": "orbital make-up of the electronic states", "method": {"name": "r²SCAN, with Löwdin's projections of the states", "program": "our DFT code", "known_error": "In our tests on 61 crystals, our DFT code and VASP agreed within 0.05 eV on a centre and 1 point on a share nine times in ten, but another choice of orbitals often changes a share by 10 to 60% of itself, and typically moves a centre by 0.1 eV, or by 0.3 for an early metal's d and 0.7 for a metal's p."}, "notes": ["Our DFT code projects the states on free atoms' orbitals, made orthogonal by Löwdin's method, and our own script averages over energy, so counts and shares are approximate.", "A shell's centre is the mean energy of the middle 80% of its filled states, over all its element's atoms, and its marks are the means around their 10% and 90% points. Its count includes its share of the bonds, so a formally empty shell has one too.", "Energies are from the Fermi level, and states are counted down to −12 eV, or −17 for Si 3p. A shell may have gaps between its marks, so its centre is a mean and needn't be a level. Weight in a distant band can pull a mark far out, and the centre too.", "Densities of states are of both spins, and are converged to about 5%, except beside narrow peaks and in dips. Those at the Fermi level are averaged over about 0.1 eV, so beside a steep edge they take in its tail.", "The rest of the states lies in shells that aren't named, such as most elements' outer s, or in no orbital, as between the atoms. Most metals' empty p shells aren't projected on, so their neighbours' counts and shares take in part of that weight.", "The remaining notes are on the crystal's structure and ground state.", "r²SCAN puts the magnetic metals Cr, Fe and Co too low in energy beside many of their compounds, so one that has been made can seem unstable, most of all where that element is among its competing phases.", "A non-collinear magnetic order, of which none was calculated, may be lower.", "r²SCAN can give a metal moments that are too large, or that the real one lacks, and can choose the wrong order."], "caution": "The crystal's structure or ground state is in some doubt; see the notes after the results.", "structure": {"cell": {"a": 4.864, "b": 3.659, "c": 4.877, "beta": 101.93}, "sites": [["Ni", "2e", 0.1007, 0.25, 0.3309], ["Ni", "2e", 0.6111, 0.25, 0.3866], ["Co", "2e", 0.6715, 0.25, 0.8956], ["Si", "2e", 0.1779, 0.25, 0.8244]], "relaxed_in": "r²SCAN", "starting_structure": "a calculated one from the Alexandria database"}, "values": {"filled_shells": {"Ni 3d": {"electrons_per_atom": 8.9, "centre_eV": -2.33, "lower_mark_eV": -4.4, "upper_mark_eV": -0.8}, "Co 3d": {"electrons_per_atom": 7.9, "centre_eV": -2.43, "lower_mark_eV": -4.7, "upper_mark_eV": -0.7}, "Si 3p": {"electrons_per_atom": 3.1, "centre_eV": -5.0, "lower_mark_eV": -7.6, "upper_mark_eV": -1.9}}, "states_at_the_fermi_level_per_eV_per_atom": 0.77, "mean_states_per_eV_per_atom_in_ranges_from_the_fermi_level": {"−1.5 to 0 eV": 1.32, "−0.3 to 0 eV": 0.88, "0 to 0.3 eV": 0.73, "0 to 1.5 eV": 0.53}, "shares_at_the_fermi_level_percent": {"Ni 3d": 50, "Co 3d": 35, "Si 3p": 7, "the rest": 8}, "states_at_the_fermi_level_per_eV_per_atom_of_its_element": {"Ni 3d": 0.77, "Co 3d": 1.07, "Si 3p": 0.21}}, "ground_state": {"method": "r²SCAN", "program": "our DFT code", "energy_above_hull_meV_per_atom": 108, "magnetic_order": "ferromagnetic", "kind_of_order_is_decided_in_this_method": false}, "notes_on_the_results": {"notes": ["Within 1.5 eV of the Fermi level the density of states, per eV and atom and averaged over about 0.1 eV, is highest (2.33) at −1.20 eV. Within 1.5 eV of the Fermi level it is lowest (0.38) at the upper end of that range.", "The remaining notes are on the crystal's structure and ground state.", "Another structure of this formula, one from Alexandria in space group P4/mmm, lies 38 meV per atom below the crystal.", "The magnetic order is undecided, since the lowest states are too close to rank with confidence."]}, "run_times": {"this_property": ["Our DFT code, r²SCAN single point with density of states (8 atoms, 640 k-points, 3,528-point k-mesh for the density of states, spin-polarised): 79 s on 16 vCPUs (AMD EPYC)."]}}